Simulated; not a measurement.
{"formula": "MgCr2O7", "space_group": "P2_1", "property": "spin–orbit splittings at the band edges", "method": {"name": "r²SCAN with spin–orbit coupling", "program": "dft", "known_error": "In our tests on 11 semiconductors with no atom heavier than tellurium, r²SCAN's split-off energies were typically 5% under the measured ones (in Carrier and Wei, arXiv:cond-mat/0403409), while its gaps are usually too narrow, and its spin splittings have had only one test against measurement (Sakano et al., arXiv:1205.3005)."}, "notes": ["The bands, and so the gap, were made self-consistent with spin–orbit coupling, with no atom moved.", "Coordinates of k are in the reciprocal axes of the conventional cell.", "The remaining notes are on the crystal's structure and ground state.", "In a chromate or an alkali metal's vanadate, the gap in r²SCAN can be too wide, as four were by 15 to 23% in our tests."], "caution": "The crystal's structure or ground state is in some doubt; see the notes after the results.", "values": {"r²SCAN_gap_without_the_coupling_eV": 2.51, "r²SCAN_gap_with_the_coupling_eV": 2.51, "valence_top_at": "Γ", "conduction_bottom_at": "zone-boundary point k = (0, 0, 0.5)", "valence_spin_splitting_meV": 0, "valence_spin_splitting_coefficient_α_eV_Å": "under 0.05", "conduction_spin_splitting_meV": 0, "conduction_spin_splitting_coefficient_α_eV_Å": "under 0.05"}, "structure": {"cell": {"a": 6.669, "b": 6.744, "c": 6.56, "beta": 103.74}, "sites": [["Mg", "2a", 0.03, 0, 0.1471], ["Cr", "2a", 0.0828, 0.5017, 0.348], ["Cr", "2a", 0.4384, 0.5817, 0.7591], ["O", "2a", 0.0316, 0.6904, 0.1894], ["O", "2a", 0.0477, 0.3064, 0.1996], ["O", "2a", 0.0592, -0.0009, 0.4865], ["O", "2a", 0.2784, 0.498, 0.8899], ["O", "2a", 0.3334, 0.5097, 0.4933], ["O", "2a", 0.3317, 0.9881, 0.1596], ["O", "2a", 0.4433, 0.8135, 0.7668]], "relaxed_in": "r²SCAN", "starting_structure": "a calculated one from the Alexandria database"}, "ground_state": {"method": "r²SCAN", "program": "dft", "energy_above_hull_meV_per_atom": 54, "magnetic_order": "none"}, "notes_on_the_results": {"notes": ["Without the coupling, neither edge is a threefold level that lies clear of the other bands, so no split-off energy is given.", "Spins at the valence edge: the band's two branches lie within 1 meV of each other. Near Γ they have no splitting that is linear in k, or one with a coefficient under 0.05 eV Å. The fit gives about 0.006, which is too small to be resolved here.", "Spins at the conduction edge: the band's two branches lie within 1 meV of each other. Near the zone-boundary point k = (0, 0, 0.5) they have no splitting that is linear in k, or one with a coefficient under 0.05 eV Å. The fit gives about 0.023, which is too small to be resolved here.", "The remaining notes are on the crystal's structure and ground state.", "The crystal's relaxation moved far from the starting structure.", "The crystal lies 54 meV per atom above another structure of this formula, one from our own calculations in space group R-3."]}, "run_times": {"this_property": ["r²SCAN+SOC single point with band energies (20 atoms, 36 k-points, with a search for the band edges over many further k-points): 76 s on 16 vCPUs (AMD EPYC)."]}}